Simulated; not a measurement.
{"formula": "Cu2ZnSiS4", "space_group": "Pmn2_1", "property": "point defect", "of": {"defect": "Zn on Cu's site"}, "method": {"name": "r²SCAN supercell at one k-point, searched from several starting structures in PBEsol, corrected for its size, and set against HSE06's band edges", "program": "VASP 6.6.1, with our DFT code for the band edges and the permittivity, and pydefect 0.10.1 for the correction", "known_error": "This sort of defect wasn't checked systematically, but donors' levels deeper than 0.1 eV were 0.4 eV from measured ones on average, and anion vacancies' 0.6 eV; formation energies were 0.5 eV off for Schottky and Frenkel pairs, nearly all in halides, and a like calculation of neutral oxygen vacancies was 0.8 eV off."}, "notes": ["Charges from +1 to −1 were calculated, in a supercell of 64 atoms whose images lie 11.5 Å apart. There, at one mean-value k-point, away from Γ, VASP relaxed ten defect structures with PBEsol, and then, with r²SCAN, the best at each charge that the defect held. A relaxation stops, often at its first step in the second functional, once it is predicted to gain under 4 meV more in the first or 8 meV in the second, and that gain is counted. One that runs out of steps may have up to 50 meV left. The size correction (after Kumagai and Oba) uses a static permittivity of 8.2 to 9.2 by axis.", "The remaining notes are on the crystal's structure and ground state.", "r²SCAN puts Cu's and Ag's filled d levels too high, so such a compound's gap is typically 0.6 to 1.1 eV too narrow, and can close."], "caution": "Some of these results are doubtful; see the notes after them.", "values": {"host_band_gap_eV": 2.67, "stable_charges": null, "transition_levels": [{"charges": "+1/0", "above_valence_band_eV": null, "below_conduction_band_eV": null}, {"charges": "0/-1", "above_valence_band_eV": null, "below_conduction_band_eV": null}], "formation_energy_with_fermi_level_at_valence_band_top_eV": {"+1": -0.43, "0": null, "-1": 4.44}, "formation_energy_with_fermi_level_in_mid_gap_eV": 0.91, "growth_for_these_energies": {"favours_the_defect": "most", "chemical_potentials_from_elements_at_0_K_eV": {"Zn": -0.91, "Cu": -0.06}, "in_equilibrium_with": ["solid Cu₄Si from our own calculations", "solid SiS₂ from the Materials Project", "solid ZnS from the Materials Project"]}, "opposite_growth": {"chemical_potentials_from_elements_at_0_K_eV": {"Zn": -1.13, "Cu": 0.0}, "in_equilibrium_with": ["solid Cu₃SiS₄ from Alexandria"], "adds_to_formation_energy_eV": 0.29}, "unpaired_electrons": {"+1": 0, "0": 1, "-1": 0}}, "structure": {"cell": {"a": 7.311, "b": 6.41, "c": 6.116}, "sites": [["Cu", "4b", 0.248, 0.1717, 0], ["Zn", "2a", 0, 0.3483, 0.4908], ["Si", "2a", 0, 0.6702, 0.9897], ["S", "2a", 0, 0.3553, 0.8738], ["S", "2a", 0, 0.6804, 0.3405], ["S", "4b", 0.2371, 0.8341, 0.8712]], "relaxed_in": "r²SCAN", "starting_structure": "a measured one from the Crystallography Open Database"}, "ground_state": {"method": "r²SCAN", "program": "our DFT code", "energy_above_hull_meV_per_atom": 0, "magnetic_order": "none"}, "notes_on_the_results": {"notes": ["Aligned by the mean electrostatic potential, HSE06's valence-band top lies 0.72 eV below r²SCAN's, and its conduction-band bottom 0.14 eV above r²SCAN's, whose gap is 1.80 eV with the supercell's settings. Unless it is said below, a deep level stays put while those edges move, so its depth changes by that edge's shift.", "The charges' crossing (+1/−1) lies 2.43 eV above the valence-band top.", "At a charge of +1, it has 4 S at 2.34 Å, where Cu had 4 S at 2.27 to 2.30 Å. At a charge of −1, it has 1 Zn at 2.38 Å, 3 S at 2.39 to 2.48 Å and 1 Cu at 2.68 Å, where Cu had 4 S at 2.27 to 2.30 Å, and lies 1.5 Å off the site. At a charge of 0 the defect has the localised electron. 27% of its orbital is on one Si, with 26% in all on two S nearby. The Si's 4 bonds to S, of 2.13 to 2.18 Å, lengthen by between 0.05 and 0.17 Å.", "The following capture's numbers are only for information, and aren't settled, since the energy of one of its two charges isn't. At a charge of 0 the defect can capture a hole from the valence-band top, which frees 2.42 eV. The atoms then move, by 2.5 amu^½ Å in mass-weighted distance, and give 0.56 eV to phonons, so the emission peaks at 1.86 eV. Of that relaxation, 0.06 eV is the correction for the cell's size, mostly for the ions' polarisation beyond it. The motion and its forces are only those within the cell. By the forces that set off that motion, the phonons' mean energy is 36 meV, and so the Huang–Rhys factor is 15. That makes the band 0.34 eV wide at half its height in the cold, and 0.43 eV at 300 K. The two states' parabolas cross 1.5 eV up, which is the classical barrier to capture without light. Any error in HSE06's gap passes into these energies.", "At a charge of 0 the electron is loosely trapped. In our tests such ones came out up to 1.1 eV deeper than in HSE06, so that charge's energy and levels aren't settled.", "These numbers aren't settled, and are only for information. The charges that came out stable are +1, 0 and −1. With the Fermi level at the valence-band top, the formation energy came out at 1.99 eV at a charge of 0. A localised carrier's energy is from an orbital of the distorted cell without it, and moves with its band edge from r²SCAN to HSE06. Counted from the valence-band top, the runs put the level (+1/0) at 2.42 eV and the level (0/−1) at 2.45 eV.", "With the Fermi level less than 0.43 eV above the valence-band top its energy is below zero, so it would form until it had pushed the Fermi level back.", "Only the nearest neighbours are listed, so longer bonds may be left out. HSE06 often makes so wide a gap too narrow, by a few tenths of an eV or, in the widest, by over 2 eV, so levels may lie further from one edge or both than is given, and one just inside the true gap may be missed. The edges' error also passes into the formation energies of charged states, and of those with a shallow or localised carrier.", "Another form of this crystal is 2 meV per atom lower, so this one may be unstable to a distortion that this supercell can't hold."]}, "run_times": {"this_property": ["Our DFT code, r²SCAN single point (16 atoms, 36 k-points): 14 s on 4 vCPUs (AMD EPYC).", "Our DFT code, HSE06 single point with band energies (16 atoms, 36 k-points, bands at 1 k-point): 91 s on 16 vCPUs (AMD EPYC).", "Our DFT code, r²SCAN single point with band energies (16 atoms, 64 k-points, bands at 4 k-points): 20 s on 4 vCPUs (AMD EPYC).", "Our DFT code, r²SCAN DFPT Γ-point phonons, permittivity and Born charges with their ground state (16 atoms, 54 k-points, 54-point k-mesh for the density and further k-points of its own for the field's response): 68 s on 16 vCPUs (AMD EPYC).", "pydefect, finite-size charge corrections, 12 runs: 1 to 3 s each on 4 vCPUs (AMD EPYC), summing to 25 s.", "Its runs, timed or not, include those on the perfect crystal, and any on an element, but not those behind its hull of competing phases."]}}